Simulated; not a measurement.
{"formula": "Rb3GeS3", "space_group": "C2/m", "property": "band gap under pressure", "method": {"name": "r²SCAN+rVV10, from cells of slightly less and more volume with the shape and atoms relaxed, at 0 K", "program": "dft", "known_error": "In our tests of r²SCAN on nine mostly stiff crystals without moments, the gap's dE/d ln V was on average 1.0 eV from the measured one and its dE/dP 7 meV per GPa, though a soft crystal's error per GPa can be many times that."}, "notes": ["The remaining notes are on the crystal's structure and ground state.", "The gap in r²SCAN+rVV10 is typically 20 to 30% too narrow, by our tests."], "structure": {"cell": {"a": 8.951, "b": 12.736, "c": 8.339, "beta": 115.68}, "sites": [["Rb", "4e", 0.25, 0.25, 0], ["Rb", "4h", 0, 0.1684, 0.5], ["Rb", "4i", 0.2788, 0, 0.3152], ["Ge", "4i", 0.3842, 0, 0.8473], ["S", "4i", 0.1398, 0, 0.8606], ["S", "8j", 0.0953, 0.3568, 0.2957]], "relaxed_in": "r²SCAN+rVV10", "starting_structure": "a calculated one, made by putting other elements into a structure from the Materials Project or the Crystallography Open Database and relaxing it with the learned potential PET-OMat"}, "values": {"gap_slope_with_pressure_meV_per_GPa": 59.8, "gap_slope_with_log_volume_eV": -1.35, "least_direct_gap_slope_with_log_volume_eV": -1.64, "hydrostatic_bulk_modulus_GPa": 22.6}, "ground_state": {"method": "r²SCAN+rVV10", "program": "dft", "energy_above_hull_meV_per_atom": 0, "band_gap_eV": 2.73, "magnetic_order": "none"}, "notes_on_the_results": {"notes": ["With 2% less and more volume (steps of 0.02 in ln V), and the shape and atoms relaxed, the pressure changes by +0.47 and −0.43 GPa, which is a bulk modulus of 22.6 GPa. Each 1% of volume changes a by 0.32%, b by 0.39% and c by 0.37%, and the angles too.", "The r²SCAN+rVV10 gap changes by +27 meV when squeezed and by −27 meV when stretched, so dE/d ln V is −1.35 eV and dE/dP is 59.8 meV per GPa.", "The least direct gap changes by +32 meV when squeezed and by −33 meV when stretched, so its dE/d ln V is −1.64 eV and its dE/dP is 72.5 meV per GPa."]}, "run_times": {"this_property": ["r²SCAN+rVV10 relaxation in a fixed cell, 7 runs (14 atoms, 84 k-points): from 5 s (1 step) to 27 s (5 steps) on 16 vCPUs, summing to 97 s.", "r²SCAN+rVV10 single point with band energies, 3 runs (14 atoms, 3×3×3 k-mesh, bands at 38 k-points): 7 to 12 s each on 16 vCPUs (Intel Xeon), summing to 30 s.", "Together these used 34 vCPU-minutes."]}}